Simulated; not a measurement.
{"formula": "Mn2O3F", "space_group": "Imma", "property": "electric field gradients and quadrupole couplings", "method": {"name": "r²SCAN+U (U = 1.7 eV on Mn)", "program": "dft", "known_error": "In our tests on 74 crystals, none a known magnet or with a U, 83 quadrupole couplings lay typically 10% from the measured ones, but small ones can be far off, and in four salts with nearly degenerate d orbitals Fe's Mössbauer splittings were mostly 1.6 to 3 times too large."}, "notes": ["The gradients are for atoms at rest. Vzz is the tensor's principal value of largest size. A coupling is the size of eQVzz/h, for the isotope's tabulated quadrupole moment Q (Stone, IAEA, INDC(NDS)-0833, 2021). A site's number counts its element's sites in the structure's order.", "The gradients are those of the magnetic state, whose order, uneven filling of the orbitals or slight distortion can give a site a gradient or an asymmetry that the structure's symmetry forbids. Where it makes a site's atoms differ, the largest is given. An NQR line leaves out the hyperfine field of that order, which would split it.", "The remaining notes are on the crystal's structure and ground state.", "In our tests on oxides, the gap in r²SCAN with a U missed measured ones by 0.5 eV on average, and was about as often too wide as too narrow.", "r²SCAN+U can choose the wrong magnetic order, or give one to a crystal that really has none."], "caution": "Some of these results are doubtful; see the notes after them.", "values": {"sites": {"Mn1": {"Vzz_1e21_V_per_m2": -1.58, "asymmetry": 0.8, "Vzz_axis": "along b (towards a neighbouring O)", "isotope": "55Mn", "quadrupole_coupling_size_MHz": 12.6, "highest_NQR_line_MHz": 3.45}, "Mn2": {"Vzz_1e21_V_per_m2": -2.46, "asymmetry": 0.87, "Vzz_axis": "along a", "isotope": "55Mn", "quadrupole_coupling_size_MHz": 19.7, "highest_NQR_line_MHz": 5.32}, "O1": {"Vzz_1e21_V_per_m2": -11.6, "asymmetry": 0.5, "isotope": "17O", "quadrupole_coupling_size_MHz": 7.17, "highest_NQR_line_MHz": 2.06}, "O2": {"Vzz_1e21_V_per_m2": -11.8, "asymmetry": 0.05, "isotope": "17O", "quadrupole_coupling_size_MHz": 7.28, "highest_NQR_line_MHz": 2.18}, "F": {"Vzz_1e21_V_per_m2": 11.7, "asymmetry": 0.65}}}, "structure": {"cell": {"a": 5.922, "b": 6.241, "c": 6.485}, "sites": [["Mn", "4c", 0.25, 0.25, 0.25], ["Mn", "4e", 0, 0.25, 0.7243], ["O", "4e", 0, 0.25, 0.4367], ["O", "8g", 0.25, 0.558, 0.25], ["F", "4e", 0, 0.25, 0.0233]], "relaxed_in": "r²SCAN+U (U = 1.7 eV on Mn)", "starting_structure": "a calculated one from the Materials Project"}, "ground_state": {"method": "r²SCAN+U", "program": "dft", "energy_above_hull_meV_per_atom": 35, "magnetic_order": "ferromagnetic"}, "notes_on_the_results": {"notes": ["By Löwdin's projections, Mn1's d orbitals hold 4.98 electrons, and dxy + dx²−y² − (dxz + dyz)/2 − dz² is +0.09, with z along the axis of Vzz; Mn2's d orbitals hold 4.90 electrons, and dxy + dx²−y² − (dxz + dyz)/2 − dz² is +0.03, with z along the axis of Vzz. These counts move charge from anions to cations, so they compare only between sites with like neighbours, and to about 0.03 electron. A positive imbalance makes Vzz more positive, but uneven p orbitals, which aren't counted, often outweigh it.", "Where the asymmetry is near 1, Vzz's sign and axis say little.", "The remaining notes are on the crystal's structure and ground state.", "The gap depends on the magnetic order: on the k-points of the final runs in r²SCAN+U, an order with opposed spins at +5.6 meV per Mn has a gap about 0.4 eV wider than the given order's.", "The electrons with a U may settle in several states, and this is the lowest that a search found in this cell."]}, "run_times": {"this_property": ["r²SCAN+U single point with electric field gradients (12 atoms, 384 k-points, spin-polarised): 24 s on 16 vCPUs (Intel Xeon).", "r²SCAN+U single point (12 atoms, 384 k-points, spin-polarised): 12 s on 16 vCPUs (AMD EPYC).", "Together these used 9.6 vCPU-minutes."]}}